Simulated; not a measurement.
{"formula": "InAl3As4", "space_group": "P-43m", "property": "a dopant's or impurity's charge states, levels and formation energy", "of": {"defect": "O on As's site"}, "series": ["Guests on As's site in InAl3As4 (P-43m)", "O on As's site in different crystals"], "results": {"r²SCAN": {"method": {"name": "r²SCAN supercell at one k-point, searched from several starting structures in PBEsol, corrected for its size, and set against HSE06's band edges, with the energies of the states that are stable or nearly so from a larger supercell of 96 atoms", "program": "VASP 6.6.1 for the supercells and the alignment of the band edges, and our DFT code for the host's permittivities, gap in HSE06 and competing phases, with our own scripts for the search, the relaxations and the size correction", "known_error": "As it's run here, 16 levels of single donors were 0.12 eV from measured ones on average, or 39% of their mean depth. It gave no value for 4 more, which may be the harder ones. The tests of the method as it's run here weren't blind: the calculation, and our rules for which values count, were refined after results on those cases had been seen, though nothing was fitted to them. With earlier builds and no larger supercell, a blind test missed our pass mark on 20 donors, whose depths were 0.15 eV from measured ones on average (75% of the mean depth). Formation energies were checked only for 8 interstitial 3d metals in Si, and were 0.43 eV (16%) from measured ones on average, and mostly too low.", "formation_energies": "They are VASP's, all raised by 0.09 eV, which is our DFT code's difference from it on single points at a charge of −1, each with its own elements. That is because VASP's PAW files here are lighter."}, "values": {"host_band_gap_in_HSE06_eV": 2.15, "stable_charges": [1, -1], "transition_levels": [{"charges": "+1/-1", "above_valence_band_eV": 1.04, "below_conduction_band_eV": 1.11}], "formation_energy_with_fermi_level_at_valence_band_top_eV": {"+1": 2.06, "0": 3.26, "-1": 4.14}, "formation_energy_with_fermi_level_in_mid_gap_eV": 3.07, "growth_for_these_energies": {"favours_the_defect": "most", "chemical_potentials_from_elements_at_0_K_eV": {"O": -5.2, "As": -0.78}, "in_equilibrium_with": ["the phases into which the crystal would decompose, in its place", "elemental In", "solid InAs from the Materials Project", "solid AlAs from the Materials Project", "solid Al₂O₃ from the Materials Project"]}, "capture_of_a_carrier": {"charge_before": 0, "captures": "hole", "zero_phonon_line_eV": 1.2, "relaxation_energy_eV": 0.73, "mean_phonon_energy_meV": 23, "huang_rhys_factor": 31.8, "classical_barrier_to_nonradiative_capture_eV": 0.08, "emission_peak_if_radiative_eV": null, "emission_width_at_300_K_eV": null}}, "bader_charges": {"method": "Bader's partition of r²SCAN's density in our DFT code, on VASP's structures and spins, in units of e. They are usually much smaller than formal charges.", "by_the_cell's_charge": {"+1": {"guest": -1.66, "atom_that_it_replaces": -1.78, "nearest_neighbours": [{"element": "Al", "count": 2, "mean_charge": 2.22, "in_the_perfect_crystal": 2.09}]}, "−1": {"guest": -1.72, "atom_that_it_replaces": -1.78, "nearest_neighbours": [{"element": "Al", "count": 2, "mean_charge": 2.25, "in_the_perfect_crystal": 2.09}]}}}, "second_code": {"method": "Our DFT code repeated the stable states in r²SCAN as single points on VASP's structures and spins, with its own PAW files and its own energies of the elements. It then searched each for a lower electronic state, with the spin free and the atoms held. The structures, the band edges, any change in a larger supercell and any hydrogen-like estimate are taken from the first calculation, so those aren't checked.", "levels_above_valence_band": {"(+1/−1)": {"VASP_eV": 1.04, "dft_eV": 1.04, "difference_as_percent_of_the_gap": 0.0}}, "formation_energy_from_the_elements_in_mid_gap": {"VASP_eV": -1.45, "dft_eV": -1.35, "difference_as_percent": 6.5}, "search_by_charge": {"+1": "It found no state more than 0.05 eV lower.", "−1": "It found no state more than 0.05 eV lower."}}, "g0w0": {"method": "Our DFT code ran G₀W₀ from r²SCAN, without spin–orbit coupling, on the host's own cell, with a k-mesh of 3×3×3, and on the defect's closed shells, with the supercell's 48 sites and one k-point. A closed shell's quasiparticle gives the level with the atoms held, and our own code corrects that for the cell's size, taking its charge as a point. VASP's energy of the relaxation that follows is added where an electron leaves, and subtracted where one arrives. A level that takes several electrons at once is the mean of its steps. These levels weren't converged in the cell's size or checked against measurements, and a d or f level can depend strongly on the functional from which G₀W₀ starts.", "host's_gap_eV": 2.34, "levels": {"(+1/−1)": {"r²SCAN's_level_as_percent_of_HSE06's_gap": 48, "G₀W₀'s_level_above_its_valence_band_eV": 1.14, "as_percent_of_its_gap": 49, "steps": [{"from_charge": 1, "to_charge": 0, "G₀W₀'s_level_with_the_atoms_held_eV": 1.88, "r²SCAN's_relaxation_energy_eV": 0.51}, {"from_charge": -1, "to_charge": 0, "G₀W₀'s_level_with_the_atoms_held_eV": 0.42, "r²SCAN's_relaxation_energy_eV": 0.5, "change_in_a_larger_supercell_eV": -0.01}]}}}}, "HSE06": {"method": {"name": "HSE06 supercell at one k-point, with the atoms relaxed from where r²SCAN left them after a search in PBEsol, and corrected for its size, with r²SCAN's changes of energy in a larger supercell of 96 atoms", "program": "Our DFT code, after the semilocal runs in VASP 6.6.1, with our own scripts for the search, the relaxations and the size correction", "known_error": "As it's run here, 19 levels of single donors were 0.10 eV from measured ones on average, or 32% of their mean depth. It gave no value for 1 more, which may be the harder ones. The tests of the method as it's run here weren't blind: the calculation, and our rules for which values count, were refined after results on those cases had been seen, though nothing was fitted to them. With an earlier build of VASP, no larger supercell and the atoms held, a blind test missed our pass mark on 20 donors, whose depths were 0.13 eV from measured ones on average (59% of the mean depth)."}, "values": {"host_band_gap_eV": 2.15, "stable_charges": [1, -1], "transition_levels": [{"charges": "+1/-1", "above_valence_band_eV": 1.06, "below_conduction_band_eV": 1.09}]}}, "DD-RSH-CAM": {"method": {"name": "DD-RSH-CAM supercell at one k-point, with the atoms relaxed from where r²SCAN left them after a search in PBEsol, and corrected for its size, with r²SCAN's changes of energy in a larger supercell of 96 atoms", "program": "Our DFT code, after the semilocal runs in VASP 6.6.1, with our own scripts for the search, the relaxations and the size correction", "known_error": "As it's run here, 20 levels of single donors were 0.15 eV from measured ones on average, or 50% of their mean depth, and mostly too deep. The tests of the method as it's run here weren't blind: the calculation, and our rules for which values count, were refined after results on those cases had been seen, though nothing was fitted to them. With an earlier build of VASP, no larger supercell and the atoms held, a blind test missed our pass mark on 17 donors, whose depths were 0.19 eV from measured ones on average (79% of the mean depth)."}, "values": {"host_band_gap_eV": 2.26, "stable_charges": [1, -1], "transition_levels": [{"charges": "+1/-1", "above_valence_band_eV": 1.08, "below_conduction_band_eV": 1.17}]}}}, "agreement": "The functionals r²SCAN, HSE06 and DD-RSH-CAM agree that this defect can turn positive (a donor level) or negative (an acceptor level), and that it is stable at a charge of +1 and −1. A level counts here however deep it is, and needn't dope the crystal. The one level that can be compared is (+1/−1): r²SCAN, HSE06 and DD-RSH-CAM put it 48%, 49% and 48% of the way up their gaps, and differ by 1% of the gap. These results aren't independent: the hybrids start from r²SCAN's structures and spins, or from each other's, and try no other charge, and r²SCAN takes HSE06's band edges.", "formation_energy_from_the_elements_in_mid_gap": {"about": "The guest comes from its element at 0 K, and any atom that it replaces returns to its own, so no compound limits their chemical potentials. The Fermi level is in the middle of HSE06's gap, and each method has its own lowest charge there. The elements have r²SCAN's structures and magnetic orders in each method, but for weak moments and moves worth under 0.05 eV, and any change that r²SCAN found in a larger supercell is added in each. Unless it's noted otherwise, the r²SCAN and rev-vdW-DF2 values are VASP's, shifted by our DFT code's difference from it on single points in r²SCAN. The HSE06 value comes from the same code and supercells as its levels, with no dispersion forces. The rev-vdW-DF2 value comes from single points in VASP on r²SCAN's structures and spins, at each charge within 0.5 eV of the lowest in r²SCAN. HSE06's and rev-vdW-DF2's formation energies haven't been checked against measurements.", "r²SCAN": {"program": "VASP, shifted towards our DFT code", "charge": -1, "energy_eV": -1.35}, "HSE06": {"program": "our DFT code", "charge": -1, "energy_eV": -1.11, "by_charge_with_fermi_level_at_valence_band_top_eV": {"+1": -2.15, "−1": -0.03}}, "rev-vdW-DF2": {"program": "VASP, shifted towards our DFT code", "charge": -1, "energy_eV": -1.87}, "agreement": {"on_the_sign": "they agree", "spread_eV": 0.76, "spread_as_percent_of_the_mean_size": 53}}, "explaining_quantities": {"about": "These are for the first supercell, and the charges that came out stable, except those whose energy is only an estimate. Each functional relaxes from the last one's structure, and stops once it's predicted to gain under 8 meV more (16 in r²SCAN, after its first step), so distances may be a few hundredths of an Å off its own minimum, or still the last one's. One k-point can split bonds that should be equal, by as much as 6% for a soft centre in a narrow gap, and so a splitting of that size doesn't show a real distortion. A guest's move off its site may be false too. Orbitals are Kohn–Sham ones at the supercell's one k-point, which misses the band edges, and count from that functional's own valence-band top with no correction for the cell's charge, so they aren't transition levels. The nearest atoms needn't all be bonded.", "host_band_edges_on_r²SCAN's_structure_with_the_mean_potentials_aligned": {"r²SCAN": {"valence_band_top_eV": 0.0, "conduction_band_bottom_eV": 1.87}, "HSE06": {"valence_band_top_eV": -0.21, "conduction_band_bottom_eV": 1.94}}, "host_static_permittivity_in_r²SCAN_principal_values": [11.2, 11.2, 11.2], "r²SCAN": {"moments_and_shares": "within VASP's atomic spheres", "nearest_atoms_of_the_replaced_atom_Å": {"Al": [2.47, 2.47, 2.47], "In": [2.61]}, "by_charge": {"+1": {"nearest_atoms_Å": {"Al": [1.84, 1.84], "In": [2.45], "As": [3.54]}, "guest_off_its_site_Å": 0.64, "largest_move_of_a_host_atom_Å": 0.55, "the_cell's_moment_μB": 0, "highest_filled_orbital": {"eV": -0.44, "percent_on_the_guest": 0}, "lowest_empty_orbital": {"eV": 1.6, "percent_on_the_guest": 9}}, "-1": {"nearest_atoms_Å": {"Al": [1.76, 1.76, 3.33], "In": [2.65]}, "guest_off_its_site_Å": 1.06, "largest_move_of_a_host_atom_Å": 0.88, "the_cell's_moment_μB": 0, "highest_filled_orbital": {"eV": 0.16, "percent_on_the_guest": 10}, "lowest_empty_orbital": {"eV": 2.22, "percent_on_the_guest": 2}}}}, "HSE06": {"moments_and_shares": "Hirshfeld's and Voronoi's, in our DFT code", "nearest_atoms_of_the_replaced_atom_Å": {"Al": [2.47, 2.47, 2.47], "In": [2.61]}, "by_charge": {"+1": {"nearest_atoms_Å": {"Al": [1.84, 1.84], "In": [2.46], "As": [3.54]}, "guest_off_its_site_Å": 0.65, "largest_move_of_a_host_atom_Å": 0.58, "the_cell's_moment_μB": 0, "highest_filled_orbital": {"eV": -0.49, "percent_on_the_guest": 0}, "lowest_empty_orbital": {"eV": 1.99, "percent_on_the_guest": 9}}, "-1": {"nearest_atoms_Å": {"Al": [1.76, 1.76, 3.34], "In": [2.67]}, "guest_off_its_site_Å": 1.06, "largest_move_of_a_host_atom_Å": 0.89, "the_cell's_moment_μB": 0, "highest_filled_orbital": {"eV": 0.1, "percent_on_the_guest": 6}, "lowest_empty_orbital": {"eV": 2.52, "percent_on_the_guest": 2}}}}, "DD-RSH-CAM": {"moments_and_shares": "Hirshfeld's and Voronoi's, in our DFT code", "nearest_atoms_of_the_replaced_atom_Å": {"Al": [2.47, 2.47, 2.47], "In": [2.61]}, "by_charge": {"+1": {"nearest_atoms_Å": {"Al": [1.83, 1.83], "In": [2.44], "As": [3.54]}, "guest_off_its_site_Å": 0.64, "largest_move_of_a_host_atom_Å": 0.57, "the_cell's_moment_μB": 0, "highest_filled_orbital": {"eV": -0.49, "percent_on_the_guest": 0}, "lowest_empty_orbital": {"eV": 2.07, "percent_on_the_guest": 9}}, "-1": {"nearest_atoms_Å": {"Al": [1.75, 1.75, 3.33], "In": [2.65]}, "guest_off_its_site_Å": 1.06, "largest_move_of_a_host_atom_Å": 0.89, "the_cell's_moment_μB": 0, "highest_filled_orbital": {"eV": 0.11, "percent_on_the_guest": 6}, "lowest_empty_orbital": {"eV": 2.62, "percent_on_the_guest": 2}}}}}, "structure": {"host": {"relaxed_in": "r²SCAN", "relaxed_by": "our DFT code", "cell": {"a": 5.781}, "sites": [["In", "1a", 0, 0, 0], ["Al", "3c", 0, 0.5, 0.5], ["As", "4e", 0.2605, 0.2605, 0.2605]], "starting_structure": "an ordered model of a disordered alloy, made by putting other elements into a structure from the Materials Project or the Crystallography Open Database and relaxing it with the learned potential PET-OMat"}, "defect_in_r²SCAN": {"supercell_vectors_Å": [[-5.781, -5.781, 5.781], [-5.781, 5.781, 5.781], [-5.781, 0.0, -11.561]], "the_16_nearest_atoms_from_the_guest_by_charge_Å": {"+1": [["Al", -1.01, 1.31, 0.8], ["Al", 1.32, -1.0, 0.8], ["In", -1.15, -1.15, -1.83], ["As", 0.27, -2.7, 2.27], ["As", -2.69, 0.27, 2.3], ["Al", 2.0, 1.95, -2.35], ["As", 0.28, 2.95, 2.2], ["As", 2.95, 0.29, 2.21], ["As", -2.72, -2.7, -0.45], ["As", -2.6, 2.9, -0.46], ["As", 2.91, -2.59, -0.46], ["In", -1.2, -1.22, 3.83], ["As", 3.04, 3.02, -0.46], ["As", 0.31, -2.65, -3.43], ["As", -2.66, 0.3, -3.43], ["Al", -1.17, -4.11, 0.87]], "-1": [["Al", 0.54, -1.08, 1.28], ["Al", 0.52, 1.29, -1.08], ["In", -2.47, -0.68, -0.65], ["Al", -2.73, 1.34, 1.36], ["As", 1.85, -2.83, 0.16], ["As", 1.84, 0.22, -2.84], ["As", 1.82, 0.23, 2.94], ["As", 1.82, 2.97, 0.18], ["As", -1.16, -2.54, -2.52], ["In", 3.34, -1.41, -1.45], ["As", -1.01, 2.78, -2.58], ["As", -0.92, -2.62, 2.79], ["Al", 3.33, 1.62, 1.58], ["As", -1.04, 2.78, 2.77], ["Al", 0.29, -1.26, -4.08], ["Al", 0.31, -4.11, -1.28]]}}}, "notes": {"on all the methods": ["Charges from +1 to −1 were calculated, in a supercell of 48 atoms whose images lie 10.0 Å apart. There, at one mean-value k-point, away from Γ, VASP relaxed 45 defect structures with PBEsol, and then, with r²SCAN, the best at each charge that the defect held. A relaxation stops, often at its first step in the second functional, once it is predicted to gain under 4 meV more in the first or 8 meV in the second (16 after its first step), and that gain is counted. One that runs out of steps may have up to 50 meV left. The size correction (after Kumagai and Oba) uses a static permittivity of 11.2. Of the structures in PBEsol, 28 began from random distortions, at charges of +1, 0 and −1. Where PBEsol left other forms near the best there, the lowest few were relaxed in r²SCAN too. Last, four in PBEsol began from the best structure of a nearby charge. That stage found no clearly lower state that is counted.", "Only the nearest neighbours are listed, so longer bonds may be left out.", "Every value leaves out spin–orbit coupling, which in r²SCAN narrows the host's gap by 0.10 eV (5%).", "The host was relaxed with its symmetry kept. On a coarser k-mesh that both codes took, VASP's gap with the supercell's PAW files differs from our DFT code's in HSE06 by +0.001 eV (+0.0%), and in DD-RSH-CAM by +0.015 eV (+0.7%).", "DD-RSH-CAM's share of exact exchange comes from the electronic permittivity in r²SCAN, and wasn't made self-consistent. Fitted to the screening in the random-phase approximation on r²SCAN's bands, its inverse range is 1.19 Å⁻¹.", "The search can still miss a lower structure. In 91 settled defects of a random sample, twelve further random starting structures at each charge that they held lowered the least energy at some Fermi level by over 0.1 eV in 11, in r²SCAN's first supercell. The median of those falls was 0.4 eV (17% of the gap), and the largest 1.9 eV. Counting unstable charges too, 27 of 424 states fell by over 0.1 eV. This record's values include no such further random structures.", "To scale any error here, 0.1 eV is 4.6% of this crystal's gap in HSE06. The tests and other runs of ours that the methods' notes cite mostly used earlier builds of the programs."], "on r²SCAN": ["Aligned by the mean electrostatic potential, HSE06's valence-band top lies 0.21 eV below r²SCAN's, and its conduction-band bottom 0.07 eV above r²SCAN's, whose gap is 1.87 eV with the supercell's settings. Unless it is said below, a deep level stays put while those edges move, so its depth changes by that edge's shift.", "With r²SCAN, VASP also relaxed the states that are stable or nearly so in a larger supercell, of 96 atoms whose images lie 14.2 Å apart, and corrected them likewise. That changed their energies by +0.02 eV at +1, +0.02 eV at 0, +0.01 eV at 0 with the hole trapped, +0.01 eV at 0 with the hole trapped in another way and +0.01 eV at −1. The results include those changes, while the structures and the relaxation that follows a capture are the first cell's. Any other charge takes the change of the nearest one that was repeated without a trapped carrier. Counting from the valence-band top, the first cell alone gave (+1/−1) at 1.05 eV.", "The level (+1/−1) takes more than one electron at once (negative U), and there the charge 0 lies 0.16 eV higher.", "At a charge of +1, it has 2 Al at 1.84 Å and 1 In at 2.45 Å, where As had 3 Al at 2.47 Å and 1 In at 2.61 Å (of which 1 Al is now 3.65 Å away), and lies 0.6 Å off the site. At a charge of −1, it has 2 Al at 1.76 Å and 1 In at 2.65 Å, where As had 3 Al at 2.47 Å and 1 In at 2.61 Å (of which 1 Al is now 3.33 Å away), and lies 1.1 Å off the site, and one In atom has moved 0.9 Å towards the defect's site.", "These energies put the crystal 11 meV per atom above its competing phases of other formulas, which is within the functional's error, so it is taken as level with them, which narrows the chemical potentials' range or fixes them.", "At a charge of 0 the defect can capture a hole from the valence-band top, which frees 1.20 eV. The atoms then move, by 6.2 amu^½ Å in mass-weighted distance, and give 0.73 eV to phonons, so the emission peaks at 0.47 eV. Of that relaxation, 0.03 eV is the correction for the cell's size, mostly for the ions' polarisation beyond it. The motion and its forces are only those within the cell. By the forces that set off that motion, the phonons' mean energy is 23 meV, and so the Huang–Rhys factor is 32. That makes the band 0.31 eV wide at half its height in the cold, and 0.47 eV at 300 K. The two states' parabolas cross 0.08 eV up, which is the classical barrier to capture without light. Any error in HSE06's gap passes into these energies. This capture is at the level (+1/0), 1.20 eV above the valence-band top and 0.95 eV below the conduction-band bottom. That isn't among the levels above, since the state at a charge of 0 misses being stable by 0.16 eV where it comes nearest. In that state, with one unpaired electron and 55% of the atoms' spin on one In, one Al and one O, it has 2 Al at 1.80 Å and 1 In at 2.52 Å, where As had 3 Al at 2.47 Å and 1 In at 2.61 Å (of which 1 Al is now 3.29 Å away), and lies 0.8 Å off the site. Stiff modes rule the phonons' mean energy, so the Huang–Rhys factor is a lower bound. By these energies so much of what the capture frees goes to phonons that it would hardly give light, so its peak and width are only for information. In our tests of an earlier version of this method in GaN, emission peaks were 0.15 to 0.9 eV too low, or 4 to 26% of its gap.", "O₂ is taken as no richer than at 1000 K and 1 bar, and all else is at 0 K.", "The chemical potentials rest on energies at 0 K in r²SCAN, by our DFT code, of the elements, the host and any competing phases, each relaxed within its symmetry and searched for lower magnetic states in small cells. Those phases were picked from lists of known and predicted crystals by earlier calculations and learned potentials' estimates, so one may have been missed. Unmeasured cells that seem to be only the host with a little of the guest weren't counted."], "on HSE06": ["Our DFT code then relaxed the perfect cell and four of the defect's structures in HSE06, on the same lattice. The perfect cell's atoms hardly moved. The valence-band top and the gap of 2.15 eV are HSE06's by our DFT code for the crystal's own cell, whose atoms were relaxed likewise, but on a k-mesh and with its symmetry kept. That hardly changed the gap.", "At each structure's end our DFT code searched for a lower electronic state, with the net spin free. The atoms were held in that search, so it can miss a state that is lower only once they have moved. For the states that count it found none more than 0.03 eV lower.", "With r²SCAN, VASP also relaxed the states that are stable or nearly so in a larger supercell, of 96 atoms whose images lie 14.2 Å apart, and corrected them likewise. That changed their energies by +0.02 eV at +1, +0.02 eV at 0 and +0.01 eV at −1. HSE06 wasn't run in that cell, and its energies at those charges are given the same changes. Any other charge takes the change of the nearest one that was repeated without a trapped carrier. Where its own hole is spread and not trapped, that state takes the change of the one without it.", "As the Fermi level rises through the gap, the defect's charge goes from +1 to −1. (+1/−1) lies 1.06 eV above the valence-band top and 1.09 eV below the conduction-band bottom. It takes more than one electron at once (negative U), and there the charge 0 lies 0.22 eV higher.", "Counting from the valence-band top, the study from r²SCAN's energies, in the same gap, has (+1/−1) at 1.04 eV.", "At a charge of +1, it has 2 Al at 1.84 Å and 1 In at 2.46 Å, where As had 3 Al at 2.47 Å and 1 In at 2.61 Å (of which 1 Al is now 3.69 Å away), and lies 0.6 Å off the site. At a charge of −1, it has 2 Al at 1.76 Å and 1 In at 2.67 Å, where As had 3 Al at 2.47 Å and 1 In at 2.61 Å (of which 1 Al is now 3.34 Å away), and lies 1.1 Å off the site, and one In atom has moved 0.9 Å towards the defect's site.", "The defect's own relaxation in HSE06 gained 0.01 eV at +1, 0.01 eV at 0 and 0.01 eV at −1.", "The following capture's numbers are only for information, and aren't settled, since one of its two states isn't counted as stable. At a charge of 0 the defect can capture a hole from the valence-band top, which frees 1.27 eV. The atoms then move, by 6.6 amu^½ Å in mass-weighted distance, and give 0.81 eV to phonons, so the emission peaks at 0.46 eV. Of that relaxation, 0.04 eV is the correction for the cell's size, mostly for the ions' polarisation beyond it. The motion and its forces are only those within the cell. By the forces that set off that motion, the phonons' mean energy is 23 meV, and so the Huang–Rhys factor is 35. That makes the band 0.32 eV wide at half its height in the cold, and 0.50 eV at 300 K. The two states' parabolas cross 0.07 eV up, which is the classical barrier to capture without light. Any error in HSE06's gap passes into these energies. This capture is at the level (+1/0), 1.27 eV above the valence-band top and 0.88 eV below the conduction-band bottom. That isn't among the levels above, since the state at a charge of 0 misses being stable by 0.22 eV where it comes nearest. In that state, with one unpaired electron and 47% of the atoms' spin on one Al and one In, it has 2 Al at 1.79 Å and 1 In at 2.58 Å, where As had 3 Al at 2.47 Å and 1 In at 2.61 Å (of which 1 Al is now 3.32 Å away), and lies 0.8 Å off the site."], "on DD-RSH-CAM": ["Our DFT code then relaxed the perfect cell and four of the defect's structures in DD-RSH-CAM, on the same lattice. The perfect cell's atoms hardly moved. The valence-band top and the gap of 2.26 eV are DD-RSH-CAM's by our DFT code for the crystal's own cell, whose atoms were relaxed likewise, but on a k-mesh and with its symmetry kept. That hardly changed the gap. DD-RSH-CAM's share of exact exchange falls from 100% at short range to 11% at long range, which is the inverse of the crystal's electronic permittivity, and is half way between at 0.4 Å.", "At each structure's end our DFT code searched for a lower electronic state, with the net spin free. The atoms were held in that search, so it can miss a state that is lower only once they have moved. For the states that count it found none more than 0.03 eV lower.", "With r²SCAN, VASP also relaxed the states that are stable or nearly so in a larger supercell, of 96 atoms whose images lie 14.2 Å apart, and corrected them likewise. That changed their energies by +0.02 eV at +1, +0.02 eV at 0 and +0.01 eV at −1. DD-RSH-CAM wasn't run in that cell, and its energies at those charges are given the same changes. Any other charge takes the change of the nearest one that was repeated without a trapped carrier. Where its own hole is spread and not trapped, that state takes the change of the one without it.", "As the Fermi level rises through the gap, the defect's charge goes from +1 to −1. (+1/−1) lies 1.08 eV above the valence-band top and 1.17 eV below the conduction-band bottom. It takes more than one electron at once (negative U), and there the charge 0 lies 0.20 eV higher.", "Counting from the valence-band top, the study from r²SCAN's energies, in HSE06's gap of 2.2 eV, has (+1/−1) at 1.04 eV. That puts (+1/−1) 1.11 eV below HSE06's conduction-band bottom.", "At a charge of +1, it has 2 Al at 1.83 Å and 1 In at 2.44 Å, where As had 3 Al at 2.47 Å and 1 In at 2.61 Å (of which 1 Al is now 3.67 Å away), and lies 0.6 Å off the site. At a charge of −1, it has 2 Al at 1.75 Å and 1 In at 2.65 Å, where As had 3 Al at 2.47 Å and 1 In at 2.61 Å (of which 1 Al is now 3.33 Å away), and lies 1.1 Å off the site, and one In atom has moved 0.9 Å towards the defect's site.", "The defect's own relaxation in DD-RSH-CAM gained 0.02 eV at +1, 0.03 eV at 0 and 0.02 eV at −1.", "The following capture's numbers are only for information, and aren't settled, since one of its two states isn't counted as stable. At a charge of 0 the defect can capture a hole from the valence-band top, which frees 1.28 eV. The atoms then move, by 6.5 amu^½ Å in mass-weighted distance, and give 0.78 eV to phonons, so the emission peaks at 0.50 eV. Of that relaxation, 0.03 eV is the correction for the cell's size, mostly for the ions' polarisation beyond it. The motion and its forces are only those within the cell. By the forces that set off that motion, the phonons' mean energy is 22 meV, and so the Huang–Rhys factor is 35. That makes the band 0.31 eV wide at half its height in the cold, and 0.49 eV at 300 K. The two states' parabolas cross 0.08 eV up, which is the classical barrier to capture without light. Any error in DD-RSH-CAM's gap passes into these energies. This capture is at the level (+1/0), 1.28 eV above the valence-band top and 0.98 eV below the conduction-band bottom. That isn't among the levels above, since the state at a charge of 0 misses being stable by 0.20 eV where it comes nearest. In that state, with one unpaired electron and 46% of the atoms' spin on one Al and one In, it has 2 Al at 1.78 Å and 1 In at 2.56 Å, where As had 3 Al at 2.47 Å and 1 In at 2.61 Å (of which 1 Al is now 3.31 Å away), and lies 0.8 Å off the site."]}, "run_times": ["HSE06 single point, with a search for lower states, in our DFT code, 2 runs (48 atoms): 189 to 222 s each on 8 vCPUs (AMD EPYC, Intel Xeon).", "HSE06 relaxation, with a search for lower states, in our DFT code, 6 runs (48 atoms): 173 to 1,178 s each on 8 vCPUs (AMD EPYC, Intel Xeon).", "HSE06 band edges of the host in our DFT code, 2 runs (8 atoms): 11 to 12 s each on 16 vCPUs (AMD EPYC).", "HSE06 relaxation of the host's own cell in our DFT code (8 atoms): 13 s on 8 vCPUs (AMD EPYC).", "DD-RSH-CAM single point, with a search for lower states, in our DFT code, 2 runs (48 atoms): 217 to 309 s each on 8 vCPUs (AMD EPYC).", "DD-RSH-CAM relaxation, with a search for lower states, in our DFT code, 6 runs (48 atoms): 170 to 1,659 s each on 8 vCPUs (AMD EPYC, Intel Xeon).", "DD-RSH-CAM band edges of the host in our DFT code, 2 runs (8 atoms): 15 to 16 s each on 16 vCPUs (AMD EPYC).", "DD-RSH-CAM relaxation of the host's own cell in our DFT code (8 atoms): 19 s on 8 vCPUs (AMD EPYC).", "HSE06 single point of a reference in our DFT code, 2 runs (2 atoms): 10 to 57 s each on 8 vCPUs (AMD EPYC).", "r²SCAN single point, with a search for lower states, in our DFT code, 3 runs (48 atoms): 43 to 106 s each on 8 vCPUs (AMD EPYC, Intel Xeon).", "r²SCAN single point of a reference in our DFT code, 2 runs (2 atoms): 6 to 9 s each on 8 vCPUs (AMD EPYC).", "G₀W₀ of the host in our DFT code (8 atoms): 14 s on 16 vCPUs (Intel Xeon).", "G₀W₀ of a doped supercell in our DFT code, 2 runs (48 atoms): 71 to 74 s each on 16 vCPUs (AMD EPYC, Intel Xeon)."]}